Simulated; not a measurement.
{"property": "hyperfine couplings of a paramagnetic defect, as ESR and ENDOR would see them", "host": "wurtzite GaN", "formula": "GaN", "defect": "Cd on a site of Ga next to F on a site of N", "symbol": "Cd_Ga–F_N", "charge": 0, "spin_S": "1/2", "method": "Every coupling is calculated by DFT, and not measured, in the plane-wave PAW program VASP 6.6.1 (a patched build), with the tensors as in Szász, Hornos, Marsman and Gali (Phys. Rev. B 88, 075202). Each is under its method's name: the screened hybrid HSE06; DD-PBE0, an unscreened hybrid with a share of 1/ε∞ = 0.184 of exact exchange (with ε∞ from r²SCAN in our DFT code); the meta-GGA r²SCAN; or the GGA PBEsol. With less exact exchange a trapped carrier tends to spread further. The cell has 156 sites, on r²SCAN's lattice from our DFT code, with one mean-value k-point, a cutoff of 405 eV and the PAW files Cd_GW, F, Ga_d_GW and N. The starting structure and the spin came from an earlier search over sites, shapes and spins, in r²SCAN and HSE06 in our DFT code. HSE06 relaxed it at that spin, aiming at forces under 0.05 eV/Å. Each method was then made self-consistent at that one structure and spin, from HSE06's orbitals. To show the one k-point's error, which is probably smaller in the hybrids, PBEsol was also run on a 2×2×2 Monkhorst–Pack mesh. The contact term includes VASP's perturbative term for the core's polarisation at F and N, which VASP finds with a GGA's potential in every method. It leaves out the frozen core's polarisation at Cd and Ga. The calculation is scalar-relativistic, with no spin–orbit coupling, and so has no g shift and no orbital term. It has no vibrations either. Nuclear spins, moments and abundances are from EasySpin's table, after Stone (IAEA INDC(NDS)-0658 and 0650).", "lab_check": "For nuclei other than transition-metal guests' own, the method passed its check against 73 measured couplings of 45 centres: HSE06's median error in a coupling's size was 7%, with 65 within 30%. DD-PBE0's was 7%, r²SCAN's 10% and PBEsol's 19%. HSE06's median error in 16 measured quadrupole couplings' sizes was 8%, and 58 of 71 centres had the point group of their source's model. Signs weren't checked, and many of the measured values were read from abstracts or from others' tables. Another 8 measured centres have no finished calculation.", "known_error": "In tests in HSE06 on a few centres, the largest coupling of the atom with the most spin changed by up to 7% in a cell twice as large (5 centres, in SiC, AlN, Si₃N₄ and HfO₂), by up to 3% with a higher cutoff and finer grids (9 centres), and by under 1% when relaxed further (10). In the first two of those tests, weaker couplings changed by up to 11% and 6%. All of those were at the Γ point. For five more centres in smaller cells of InGaZnO₄, In₂O₃ and ZnO, three of them at a mean-value point, the higher cutoff and finer grids changed none by over 4%. In narrower gaps the spin reaches further, and the errors are larger: for Se⁺ in Si, in PBEsol, 512 sites on a mesh changed the nearest Si's coupling by about 20%, and a weaker one by over a factor of two. Each PAW file was tested on a few small radicals or free ions, against all-electron X2C in PySCF in the same functional, with the coupling's operator by our own code. Each isotope below has VASP's error in a for the worst test with s-like spin, and for the worst with pure p or d spin, whose a comes from polarisation alone, where there was such a test. Those errors are percentages of the all-electron HSE06 value, and a positive one lies on the side away from zero. With p or d spin, much of r²SCAN's and PBEsol's difference from HSE06 in a is this error in the core's treatment, so b and the atoms' spins compare the functionals more fairly. The field gradients weren't tested in that way. Quadrupole couplings of B, Zn, Ga, Ge and In may be somewhat off. Searching 61 defects again, with three times the random moves, found a lower state at 7 of their 183 stable charges (4%).", "definitions": "Couplings are for H = S·A·I, with the state's whole spin S, and include the sign of the isotope's magnetic moment. The isotropic part a is the contact term. The axial part b is half of the dipolar principal value of largest size, so an axial tensor has a + 2b along its axis and a − b across it. At g = 2, 28.0 MHz splits a line by 1 mT. Vzz is the electric field gradient's principal value of largest size, and η is |Vxx − Vyy|/|Vzz|. In the methods other than HSE06, b and Vzz are from the principal values whose axes lie nearest to HSE06's. An atom's spin is the net spin, in electrons, of all the space that is nearer to it than to any other atom, so a vacancy's is shared among its neighbours. The parts by angular momentum are those within its PAW sphere, which misses much of a diffuse orbital and can take in some of a neighbour's. Places are in Å from the defect's middle. They and the axes are in the Cartesian frame of the primitive cell below. A small v is a vacancy.", "notes": ["In the search this charge was never the lowest, at any Fermi level in the gap, so it would be seen only out of equilibrium, as after light or irradiation."], "structure_in_HSE06": {"in_words": "One F lies 0.63 Å from a 4-fold site of N, with 3 Ga at 1.96 to 2.48 Å and 1 Cd at 2.36 Å. One Cd lies on a 4-fold site of Ga, with 3 N at 2.15 to 2.18 Å and 1 F at 2.36 Å. Those two atoms are 2.36 Å apart.", "atoms_as_element_x_y_z_spin": ["F -0.25 1.02 -0.53 0.13", "Cd 0.25 -1.02 0.53 0.11", "Ga -1.65 1.83 0.57 0.02", "Ga 0.14 0.78 -2.44 0.01", "N 1.97 -2.08 -0.23 0.03", "N 0.17 -1.05 2.69 0.04", "N -1.55 -2.02 -0.20 0.00", "Ga 1.87 1.66 0.59 0.31", "N -1.47 1.72 -2.81 0.00"]}, "spin_on_all_atoms_by_element": {"HSE06": {"Cd": 0.11, "F": 0.12, "Ga": 0.41, "N": 0.36}, "DD-PBE0": {"Cd": 0.11, "F": 0.12, "Ga": 0.4, "N": 0.37}, "r²SCAN": {"Cd": 0.1, "F": 0.12, "Ga": 0.4, "N": 0.39}, "PBEsol": {"Cd": 0.1, "F": 0.11, "Ga": 0.38, "N": 0.41}, "PBEsol on the mesh": {"Cd": 0.1, "F": 0.11, "Ga": 0.38, "N": 0.41}}, "isotopes": {"¹⁹F": {"I": "1/2", "γ/2π_MHz/T": 40.078, "natural_abundance_percent": 100.0, "tests_on_radicals": {"with s-like spin": {"all_electron_a_in_HSE06_MHz": 999, "VASP's_error_percent": {"HSE06": -1, "r²SCAN": 7, "PBEsol": 0}}, "with pure p spin": {"all_electron_a_in_HSE06_MHz": 153, "VASP's_error_percent": {"HSE06": 32, "r²SCAN": 205, "PBEsol": 59}}, "VASP's_error_in_b_in_HSE06_percent": 1}}, "¹¹¹Cd": {"I": "1/2", "γ/2π_MHz/T": -9.069, "natural_abundance_percent": 12.8, "tests_on_radicals": {"with s-like spin": {"all_electron_a_in_HSE06_MHz": -3658, "VASP's_error_percent": {"HSE06": -2, "r²SCAN": -4, "PBEsol": 2}}, "VASP's_error_in_b_in_HSE06_percent": 3}}, "⁶⁹Ga": {"I": "3/2", "γ/2π_MHz/T": 10.248, "Q_barn": 0.171, "natural_abundance_percent": 60.108, "tests_on_radicals": {"with s-like spin": {"all_electron_a_in_HSE06_MHz": 1783, "VASP's_error_percent": {"HSE06": -1, "r²SCAN": -3, "PBEsol": 0}}, "with pure p spin": {"all_electron_a_in_HSE06_MHz": -310, "VASP's_error_percent": {"HSE06": 22, "r²SCAN": 31, "PBEsol": 5}}, "VASP's_error_in_b_in_HSE06_percent": -2}}, "¹⁴N": {"I": "1", "γ/2π_MHz/T": 3.078, "Q_barn": 0.02044, "natural_abundance_percent": 99.632, "tests_on_radicals": {"with s-like spin": {"all_electron_a_in_HSE06_MHz": 127, "VASP's_error_percent": {"HSE06": 2, "r²SCAN": 13, "PBEsol": 5}}, "with pure p spin": {"all_electron_a_in_HSE06_MHz": 26.2, "VASP's_error_percent": {"HSE06": 6, "r²SCAN": 67, "PBEsol": 22}}, "VASP's_error_in_b_in_HSE06_percent": 3}}}, "about_the_shells": "No symmetry was imposed on the runs. The approximate point group has those of the crystal's operations that keep the nearby atoms within 0.07 Å (0.2 Å in a flexible network, if its bonds match), and the main spins and their couplings within 15%, in HSE06 or on a mesh if one was run. Spins and tensors are averaged over it, since the supercell and its k-point often have less symmetry than the defect. Where they split like nuclei by more than that, the group found is too low. A shell is the nuclei of one element that lie about as far from the defect's middle and whose principal values match within about 5% of the largest, by symmetry or by chance. Its values are their mean, and its place, neighbours and axis are those of one of them. Only the defect's own atoms, those with the most spin and the most strongly coupled are given, and none that lies nearly as close to the defect's image in the next cell. The values are for one frozen structure, whose spin can be gathered on fewer atoms than ESR finds. A real centre that hops or tunnels between like distortions shows their average, and one on another of the host's sites may differ.", "approximate_point_group": "C1", "shells": [{"nucleus": "¹⁹F", "count": 1, "role": "the defect's own", "place_Å": "-0.25 1.02 -0.53", "from_the_nearest_atom_with_the_most_spin_Å": 2.48, "neighbours": "2 Ga at 1.96 Å and 1 Cd at 2.36 Å", "spin_on_each_atom": {"HSE06": 0.125, "DD-PBE0": 0.123, "r²SCAN": 0.116, "PBEsol": 0.114, "PBEsol on the mesh": 0.114}, "spin_in_its_sphere_in_HSE06": {"s": 0.015, "p": 0.031}, "isotropic_a_MHz": {"HSE06": 1560, "DD-PBE0": 1544, "r²SCAN": 1436, "PBEsol": 1446, "PBEsol on the mesh": 1442}, "core's_part_of_a_in_HSE06_MHz": -23.9, "axial_b_MHz": {"HSE06": 87.6, "DD-PBE0": 85.8, "r²SCAN": 85.7, "PBEsol": 75.4, "PBEsol on the mesh": 76.4}, "principal_values_in_HSE06_MHz": [1735, 1473, 1472], "axis_of_b_in_HSE06": "0.74 -0.20 0.65"}, {"nucleus": "¹¹¹Cd", "count": 1, "role": "the defect's own", "place_Å": "0.25 -1.02 0.53", "from_the_nearest_atom_with_the_most_spin_Å": 3.13, "neighbours": "3 N at 2.15 to 2.18 Å and 1 F at 2.36 Å", "spin_on_each_atom": {"HSE06": 0.111, "DD-PBE0": 0.109, "r²SCAN": 0.103, "PBEsol": 0.097, "PBEsol on the mesh": 0.098}, "spin_in_its_sphere_in_HSE06": {"s": 0.024, "p": 0.032, "d": 0.006, "f": 0.002}, "isotropic_a_MHz": {"HSE06": -601, "DD-PBE0": -599, "r²SCAN": -568, "PBEsol": -594, "PBEsol on the mesh": -597}, "axial_b_MHz": {"HSE06": -35.8, "DD-PBE0": -35.2, "r²SCAN": -32.9, "PBEsol": -31.3, "PBEsol on the mesh": -31.6}, "principal_values_in_HSE06_MHz": [-672, -567, -563], "axis_of_b_in_HSE06": "0.25 0.96 -0.15"}, {"nucleus": "⁶⁹Ga", "count": 1, "role": "the one with the most spin in HSE06", "place_Å": "1.87 1.66 0.59", "neighbours": "3 N at 1.94 to 1.96 Å", "spin_on_each_atom": {"HSE06": 0.314, "DD-PBE0": 0.302, "r²SCAN": 0.305, "PBEsol": 0.256, "PBEsol on the mesh": 0.257}, "spin_in_its_sphere_in_HSE06": {"s": 0.083, "p": 0.118, "d": 0.005}, "isotropic_a_MHz": {"HSE06": 1620, "DD-PBE0": 1572, "r²SCAN": 1668, "PBEsol": 1353, "PBEsol on the mesh": 1383}, "axial_b_MHz": {"HSE06": 75.2, "DD-PBE0": 72.9, "r²SCAN": 73.8, "PBEsol": 61.7, "PBEsol on the mesh": 61.4}, "principal_values_in_HSE06_MHz": [1770, 1546, 1544], "axis_of_b_in_HSE06": "0.78 0.58 0.24", "quadrupole_coupling_eQVzz/h_MHz": {"HSE06": 35.3, "DD-PBE0": 36.4, "r²SCAN": 35.3, "PBEsol": 41.0, "PBEsol on the mesh": 40.9}, "η_in_HSE06": 0.28}, {"nucleus": "⁶⁹Ga", "count": 1, "place_Å": "4.99 1.70 0.51", "from_the_nearest_atom_with_the_most_spin_Å": 3.12, "neighbours": "4 N at 1.93 to 1.96 Å", "spin_on_each_atom": {"HSE06": 0.01, "DD-PBE0": 0.011, "r²SCAN": 0.011, "PBEsol": 0.011, "PBEsol on the mesh": 0.011}, "spin_in_its_sphere_in_HSE06": {"s": 0.004, "p": 0.004, "d": 0.002}, "isotropic_a_MHz": {"HSE06": 80.7, "DD-PBE0": 84.0, "r²SCAN": 92.3, "PBEsol": 92.1, "PBEsol on the mesh": 91.2}, "axial_b_MHz": {"HSE06": 3.51, "DD-PBE0": 3.49, "r²SCAN": 3.6, "PBEsol": 3.1, "PBEsol on the mesh": 3.17}, "principal_values_in_HSE06_MHz": [87.8, 77.4, 77.0], "axis_of_b_in_HSE06": "0.57 0.66 0.49", "quadrupole_coupling_eQVzz/h_MHz": {"HSE06": 3.06, "DD-PBE0": 3.0, "r²SCAN": 2.97, "PBEsol": 2.73, "PBEsol on the mesh": 2.72}, "η_in_HSE06": 0.86}, {"nucleus": "¹⁴N", "count": 1, "place_Å": "1.80 1.72 2.53", "from_the_nearest_atom_with_the_most_spin_Å": 1.94, "neighbours": "4 Ga at 1.93 to 1.95 Å", "spin_on_each_atom": {"HSE06": 0.077, "DD-PBE0": 0.076, "r²SCAN": 0.078, "PBEsol": 0.069, "PBEsol on the mesh": 0.07}, "spin_in_its_sphere_in_HSE06": {"s": 0.012, "p": 0.045}, "isotropic_a_MHz": {"HSE06": 34.8, "DD-PBE0": 34.1, "r²SCAN": 37.2, "PBEsol": 30.7, "PBEsol on the mesh": 30.8}, "core's_part_of_a_in_HSE06_MHz": -2.82, "axial_b_MHz": {"HSE06": 3.41, "DD-PBE0": 3.37, "r²SCAN": 3.49, "PBEsol": 2.93, "PBEsol on the mesh": 2.98}, "principal_values_in_HSE06_MHz": [41.6, 31.5, 31.2], "axis_of_b_in_HSE06": "0.39 0.32 0.86", "quadrupole_coupling_eQVzz/h_MHz": {"HSE06": -0.18, "DD-PBE0": -0.19, "r²SCAN": -0.19, "PBEsol": -0.23, "PBEsol on the mesh": -0.24}, "η_in_HSE06": 0.88}, {"nucleus": "¹⁴N", "count": 1, "place_Å": "3.43 0.77 -0.14", "from_the_nearest_atom_with_the_most_spin_Å": 1.94, "neighbours": "4 Ga at 1.93 to 1.95 Å", "spin_on_each_atom": {"HSE06": 0.069, "DD-PBE0": 0.069, "r²SCAN": 0.07, "PBEsol": 0.063, "PBEsol on the mesh": 0.065}, "spin_in_its_sphere_in_HSE06": {"s": 0.01, "p": 0.039}, "isotropic_a_MHz": {"HSE06": 30.5, "DD-PBE0": 30.0, "r²SCAN": 32.7, "PBEsol": 27.0, "PBEsol on the mesh": 27.8}, "core's_part_of_a_in_HSE06_MHz": -2.5, "axial_b_MHz": {"HSE06": 3.03, "DD-PBE0": 3.0, "r²SCAN": 3.09, "PBEsol": 2.62, "PBEsol on the mesh": 2.73}, "principal_values_in_HSE06_MHz": [36.6, 27.6, 27.4], "axis_of_b_in_HSE06": "0.98 -0.01 -0.19", "quadrupole_coupling_eQVzz/h_MHz": {"HSE06": -0.22, "DD-PBE0": -0.22, "r²SCAN": -0.22, "PBEsol": -0.25, "PBEsol on the mesh": -0.27}, "η_in_HSE06": 0.42}, {"nucleus": "¹⁴N", "count": 1, "place_Å": "0.17 -1.05 2.69", "from_the_nearest_atom_with_the_most_spin_Å": 3.82, "neighbours": "3 Ga at 1.89 to 1.91 Å and 1 Cd at 2.16 Å", "spin_on_each_atom": {"HSE06": 0.036, "DD-PBE0": 0.036, "r²SCAN": 0.036, "PBEsol": 0.036, "PBEsol on the mesh": 0.036}, "spin_in_its_sphere_in_HSE06": {"s": 0.004, "p": 0.023}, "isotropic_a_MHz": {"HSE06": 12.6, "DD-PBE0": 12.5, "r²SCAN": 13.1, "PBEsol": 12.1, "PBEsol on the mesh": 12.0}, "core's_part_of_a_in_HSE06_MHz": -1.53, "axial_b_MHz": {"HSE06": 1.73, "DD-PBE0": 1.74, "r²SCAN": 1.77, "PBEsol": 1.62, "PBEsol on the mesh": 1.68}, "principal_values_in_HSE06_MHz": [16.1, 10.9, 10.8], "axis_of_b_in_HSE06": "-0.08 -0.42 0.90", "quadrupole_coupling_eQVzz/h_MHz": {"HSE06": -0.81, "DD-PBE0": -0.81, "r²SCAN": -0.83, "PBEsol": -0.71, "PBEsol on the mesh": -0.71}, "η_in_HSE06": 0.19}, {"nucleus": "¹⁴N", "count": 1, "place_Å": "1.77 3.48 -0.12", "from_the_nearest_atom_with_the_most_spin_Å": 1.96, "neighbours": "4 Ga at 1.95 to 1.96 Å", "spin_on_each_atom": {"HSE06": 0.03, "DD-PBE0": 0.03, "r²SCAN": 0.03, "PBEsol": 0.031, "PBEsol on the mesh": 0.03}, "spin_in_its_sphere_in_HSE06": {"s": 0.004, "p": 0.017}, "isotropic_a_MHz": {"HSE06": 12.0, "DD-PBE0": 12.2, "r²SCAN": 13.2, "PBEsol": 12.4, "PBEsol on the mesh": 13.4}, "core's_part_of_a_in_HSE06_MHz": -1.1, "axial_b_MHz": {"HSE06": 1.44, "DD-PBE0": 1.46, "r²SCAN": 1.49, "PBEsol": 1.4, "PBEsol on the mesh": 1.32}, "principal_values_in_HSE06_MHz": [14.9, 10.6, 10.6], "axis_of_b_in_HSE06": "0.39 0.91 -0.13", "quadrupole_coupling_eQVzz/h_MHz": {"HSE06": 0.17, "DD-PBE0": 0.17, "r²SCAN": 0.18, "PBEsol": 0.21, "PBEsol on the mesh": 0.21}, "η_in_HSE06": 0.83}], "agreement_between_methods": {"about": "Each is against HSE06. The overlap is 1 − Σ|s − s′|/Σ(|s| + |s′|) over all atoms, and is 1 where their spins are the same. The counts and the mean are over the shells above that have a principal value of 5 MHz or more in HSE06, and the mean is of the changes' sizes, in the principal value whose axis lies nearest to that of HSE06's largest.", "DD-PBE0": {"overlap_of_the_atoms'_spins": 0.98, "shells_with_the_same_sign_of_a": "8 of 8", "same_strongest_shell": true, "mean_change_in_the_largest_principal_value_percent": 2}, "r²SCAN": {"overlap_of_the_atoms'_spins": 0.96, "shells_with_the_same_sign_of_a": "8 of 8", "same_strongest_shell": true, "mean_change_in_the_largest_principal_value_percent": 7}, "PBEsol": {"overlap_of_the_atoms'_spins": 0.9, "shells_with_the_same_sign_of_a": "8 of 8", "same_strongest_shell": false, "mean_change_in_the_largest_principal_value_percent": 9}}, "host_crystal": {"space_group": "P6_3mc", "primitive_cell_Å": ["3.1839 0.0000 0.0000", "-1.5920 2.7574 0.0000", "0.0000 0.0000 5.1846"], "supercell_matrix": [[3, -1, 1], [-2, -3, 2], [1, -2, -2]], "nearest_image_Å": 12.6}, "run_times": ["a rough start in PBEsol or PBEsol+U, an HSE06 relaxation, and the couplings in HSE06 and then in the three other methods, and in PBEsol on a mesh, in VASP (156 atoms): 13,221 s on 32 vCPUs (Intel Xeon)."]}